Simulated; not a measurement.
{"formula": "CsTi2Cl7", "space_group": "P2/c", "property": "lattice thermal conductivity", "of": {"temperature_K": 600}, "method": {"name": "the phonons' Boltzmann equation with three-phonon, four-phonon and isotope scattering but none by spins, and wave-like tunnelling between branches, on forces from r²SCAN+U+rVV10", "program": "The DFT code, phono3py 4.13 and FourPhonon 1.3, with our own scripts for the force constants", "known_error": "In our test of r²SCAN near 300 K on 7 crystals with such strongly damped phonons, it was typically a factor of 1.4 from the measured value, and mostly too low. None of those was a metal or a magnet, or held hydrogen."}, "notes": ["The conductivity is a mean over directions, for the perfect lattice as it is at 0 K, whether or not that survives to this temperature.", "The force constants were fitted to the forces in 36 randomly displaced supercells, with Born charges found by perturbation theory with PBEsol+U, on the crystal as relaxed in that, with a U of 4 eV on Ti.", "The forces are those of the antiferromagnetic state that was calculated, at 0 K. Heat that the spins carry is left out, and so is their scattering of phonons. That scattering would lower the lattice's part, above all where the spins are disordered. In our test at 300 K, MnF₂, MnO and MnTe, and NiO and Fe₂O₃ with a U, came out at 0.7 to 1.4 times their measured conductivities, but Cr₂O₃ at 3.4 times.", "The strongest bonds set the cubic forces' share, which says little of a loosely held atom.", "The carriers' medians are weighted by the heat that each mode carries, and that of the free path needn't be the product of the other two. These medians follow whichever modes still carry the heat, so more scattering can raise them.", "Branches are counted from the lowest at each wavevector.", "The phonons' mesh has 315 wavevectors, and a listed mode's share of the heat is that of all its equivalent wavevectors together. The modes nearest Γ also stand for the longer waves that the mesh misses, so their shares, and those of the lowest frequencies, depend on the mesh. The four-phonon rates are sampled at random, so the lifetime and share of a mode that is scattered mostly that way can be far off.", "Tunnelling between branches is in the conductivity, and is left out of the shares of the heat and of the medians.", "An element's sites are numbered in the order in which the structure lists them.", "The heat capacity and the diffusivity too are the vibrations' alone.", "Wavevectors q are in the reciprocal axes of the conventional cell.", "The remaining notes are on the crystal's structure and ground state.", "In our tests on five chlorides and bromides, the gap in r²SCAN with a U was up to 1.5 eV too narrow.", "r²SCAN+U+rVV10 can choose the wrong magnetic order, or give one to a crystal that really has none.", "A U can give moments to a compound with one d electron that really has none, as it does the metal SrVO₃, and VO₂, whose ions really pair."], "caution": "Some of these results are doubtful; see the notes after them.", "values": {"conductivity_W_per_m_K": 0.57, "conductivity_by_axis_W_per_m_K": {"a": 0.38, "b": 0.68, "c": 0.67}, "principal_conductivities_W_per_m_K": [0.37, 0.67, 0.68], "isotopically_pure_conductivity_W_per_m_K": 0.58, "conductivity_in_100_nm_grains_W_per_m_K": 0.53, "conductivity_by_axis_within_one_100_nm_grain_W_per_m_K": {"a": 0.35, "b": 0.63, "c": 0.62}, "frequency_below_which_heat_is_carried_in_100_nm_grains_cm-1": {"50%": 35, "90%": 259}, "percent_of_heat_by_the_lowest_three_branches_in_100_nm_grains": 60, "lattice_thermal_diffusivity_mm2_per_s": 0.37, "isochoric_heat_capacity_MJ_per_m3_K": 1.57, "heat_carriers": {"median_free_path_nm": 5.8, "median_speed_km_per_s": 1.8, "median_lifetime_ps": 3.3, "percent_of_heat_capacity_that_carries_half_the_heat": 0.78}, "frequency_below_which_heat_is_carried_cm-1": {"50%": 31, "90%": 220}, "percent_of_heat_by_frequency_cm-1": {"0 to 50": 71, "50 to 100": 10, "100 to 150": 6, "150 to 200": 3, "200 to 250": 1, "250 to 300": 3, "300 to 350": 3, "over 350": 3}, "percent_of_heat_by_branch": {"1": 19, "2": 22, "3": 24, "4": 3, "5": 3, "6": 1, "7 to 60": 29}, "modes_that_carry_the_most_heat": [{"branch": 3, "at": "q = (0, 0, 1/5)", "equivalent_wavevectors": 2, "frequency_cm-1": 21, "speed_km_per_s": 3.6, "lifetime_ps": 15, "percent_of_heat": 4.5}, {"branch": 3, "at": "q = (0, 1/9, 0)", "equivalent_wavevectors": 2, "frequency_cm-1": 23, "speed_km_per_s": 3.7, "lifetime_ps": 11, "percent_of_heat": 3.9}, {"branch": 3, "at": "q = (0, 1/9, 1/5)", "equivalent_wavevectors": 4, "frequency_cm-1": 30, "speed_km_per_s": 3.4, "lifetime_ps": 5.6, "percent_of_heat": 2.8}, {"branch": 2, "at": "q = (0, 1/9, 1/5)", "equivalent_wavevectors": 4, "frequency_cm-1": 18, "speed_km_per_s": 2.1, "lifetime_ps": 12, "percent_of_heat": 2.4}, {"branch": 3, "at": "q = (1/7, 0, 0)", "equivalent_wavevectors": 2, "frequency_cm-1": 20, "speed_km_per_s": 2.9, "lifetime_ps": 8.6, "percent_of_heat": 2.2}, {"branch": 3, "at": "q = (1/7, 1/9, 0)", "equivalent_wavevectors": 4, "frequency_cm-1": 31, "speed_km_per_s": 3.4, "lifetime_ps": 4.0, "percent_of_heat": 2.1}, {"branch": 2, "at": "q = (0, 0, 1/5)", "equivalent_wavevectors": 2, "frequency_cm-1": 13, "speed_km_per_s": 2.3, "lifetime_ps": 17, "percent_of_heat": 2.0}, {"branch": 2, "at": "q = (0, 1/9, 0)", "equivalent_wavevectors": 2, "frequency_cm-1": 14, "speed_km_per_s": 2.2, "lifetime_ps": 13, "percent_of_heat": 1.6}], "heat_capacity_weighted_anharmonic_linewidth_percent_of_frequency": 6.6, "cubic_forces_at_classical_thermal_displacements_percent_of_harmonic": 29, "four_phonon_percent_of_heat_carrying_phonons_scattering": 23, "tunnelling_percent_of_conductivity": 38}, "structure": {"cell": {"a": 6.916, "b": 6.232, "c": 12.014, "beta": 92.28}, "sites": [["Cs", "2e", 0, 0.1239, 0.25], ["Ti", "4g", 0.4281, 0.2593, 0.5683], ["Cl", "2f", 0.5, 0.9217, 0.25], ["Cl", "4g", 0.1356, 0.377, 0.6237], ["Cl", "4g", 0.2746, 0.0821, 0.9972], ["Cl", "4g", 0.383, 0.4245, 0.3822]], "relaxed_in": "r²SCAN+U+rVV10 (U = 1.4 eV on Ti)", "starting_structure": "a measured one from the Crystallography Open Database"}, "ground_state": {"method": "r²SCAN+U+rVV10", "program": "dft", "energy_above_hull_meV_per_atom": 0, "magnetic_order": "antiferromagnetic", "kind_of_order_is_decided_in_this_method": false}, "notes_on_the_results": {"notes": ["The direction of the lowest principal value lies 7° from the normal to b and c.", "The conductivity would be 21% higher without four-phonon scattering, and unchanged in the relaxation-time approximation.", "Our own correction for the longest sound waves, which phono3py's mesh samples poorly, gives 9% of the conductivity.", "The grains' walls are taken to scatter every phonon. The conductivity in grains includes 0.22 W/(m K) of tunnelling, which was calculated again with the walls' scattering added to the modes' widths. The values by axis within one grain include tunnelling.", "Tunnelling isn't calculated again for the mean values without four-phonon scattering and with one isotope of each element, but is held at 0.22 W/(m K).", "By the fitted force constants, the lowest optical mode at Γ is 45 cm⁻¹, moving the atoms mostly along b, with 90% of its kinetic energy on Cs; and the lowest mode of the waves that double the cell, at q = (0, 0, 1/2), is 28 cm⁻¹, moving the atoms mostly along a, with 48% of its kinetic energy on Cl (15% on Cl2 and 14% on Cl4), 35% on Cs and 17% on Ti. Under 40 cm⁻¹ the fit can be off by tens of cm⁻¹, and can hide a weak instability. A mode can be low because its atoms are heavy, so these shares needn't show which atom is held most loosely.", "At 600 K its phonons are strongly damped. Heat then also shifts their frequencies, which is left out, and can change the value by a third or more.", "A separate calculation of its harmonic spectrum, by frozen waves, found no imaginary mode at its own wavevectors."]}, "run_times": {"this_property": ["Drawing of randomly displaced supercells: 2 s on 4 vCPUs (Intel Xeon).", "r²SCAN+U+rVV10 single point, 40 runs (spin-polarised): from 1.7 min (120 atoms, 4 k-points) to 10 min (200 atoms, 2×2×2 k-mesh) on 16 vCPUs (AMD EPYC), summing to 2.3 h.", "PBEsol+U single point, 3 runs (40 atoms, spin-polarised): from 13 s (12 k-points) to 41 s (36 k-points) on 16 vCPUs (AMD EPYC), summing to 70 s.", "PBEsol+U search for the lowest filling of the orbitals (40 atoms, 4 k-points, spin-polarised, light settings): 2.8 min on 4 vCPUs (AMD EPYC).", "PBEsol+U relaxation (40 atoms, 12 k-points, spin-polarised, 6 steps): 28 s on 16 vCPUs (AMD EPYC).", "PBEsol+U single point with band energies, 2 runs (40 atoms, 36 k-points, spin-polarised): 64 s (bands at 51 k-points) and 82 s (bands at 44 k-points) on 16 vCPUs (AMD EPYC).", "PBEsol+U DFPT permittivity and Born charges with their ground state (40 atoms, 18 k-points, further k-points of its own for the field's response, spin-polarised): 13 min on 16 vCPUs (AMD EPYC).", "phono3py and FourPhonon, phonon Boltzmann transport with three-phonon scattering and randomly sampled four-phonon processes, after a fit of force constants to given forces (20 atoms, 315 three-phonon q-points): 4.7 min on 16 vCPUs (AMD EPYC).", "Together these used 42 vCPU-hours."]}}